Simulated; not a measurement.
{"formula": "Cs3Mg2GeBr9", "space_group": "P-3m1", "property": "effective masses", "method": {"name": "r²SCAN+rVV10 without spin–orbit coupling or phonons, as the bare bands' conductivity masses, averaged over each edge's carriers at 300 K", "program": "The DFT code and BoltzTraP2 26.3.1", "known_error": "In our tests against HSE06 with spin–orbit coupling, r²SCAN's mean masses were 8% off for the electrons of 12 semiconductors and 13% off for the holes of nine, which were mostly too light."}, "notes": ["A carrier's mass is the harmonic mean over directions.", "The distance to the next band is the least at one k-point, among the states within 0.1 eV of the edge.", "The remaining notes are on the crystal's structure and ground state.", "The gap of a halide in r²SCAN+rVV10 is typically 25 to 35% too narrow, by our tests."], "values": {"electron_mass_mₑ": 0.35, "electron_masses_by_direction_mₑ": {"in the ab plane": 0.31, "along c": 0.51}, "electron_density_of_states_mass_mₑ": 0.35, "effective_density_of_conduction_states_at_300_K_per_cm3": 5.3e+18, "conduction_bottom_at": "A", "distance_to_the_next_conduction_band_eV": 0.9, "hole_mass_mₑ": 1.8, "hole_masses_by_direction_mₑ": {"in the ab plane": 1.2, "along c": 17}, "hole_density_of_states_mass_mₑ": 4.3, "effective_density_of_valence_states_at_300_K_per_cm3": 2.2e+20, "valence_top_at": "H", "distance_to_the_next_valence_band_eV": 0.43}, "structure": {"cell": {"a": 7.641, "c": 9.365}, "sites": [["Cs", "1a", 0, 0, 0], ["Cs", "2d", "1/3", "2/3", 0.3351], ["Mg", "2d", "1/3", "2/3", 0.8393], ["Ge", "1b", 0, 0, 0.5], ["Br", "3e", 0.5, 0, 0], ["Br", "6i", 0.1701, 0.8299, 0.6717]], "relaxed_in": "r²SCAN+rVV10", "starting_structure": "a calculated one from the Alexandria database"}, "ground_state": {"method": "r²SCAN+rVV10", "program": "dft", "energy_above_hull_meV_per_atom": 32, "magnetic_order": "none"}, "run_times": {"this_property": ["r²SCAN+rVV10 single point with band energies, 6 runs (15 atoms, 18 k-points): from 4 s (bands at 24 k-points) to 31 s (bands at 320 k-points) on 16 vCPUs, summing to 83 s.", "BoltzTraP2, band interpolation and Boltzmann transport (15 atoms, 4 bands, 415 irreducible k-points): 8 s on 4 vCPUs (AMD EPYC).", "Together these used 23 vCPU-minutes."]}}